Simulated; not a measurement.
{"formula": "K2TcN3", "space_group": "Cmcm", "property": "Bader charges", "method": {"name": "r²SCAN, with Bader's analysis of the density", "program": "our DFT code", "known_error": "In our tests on over 100 crystals, our DFT code's and VASP's mean charges of an element differed by 0.01 e in the median, and by about 0.3 e at most, in perchlorates, where our DFT code's match a calculation with all the electrons."}, "notes": ["Sites are numbered by element in the order of the structure's list, and are given only where an element's atoms differ by 0.05 e or more.", "A Bader charge is not an oxidation state: in a salt it's usually smaller, and in an alloy it also counts how the atoms share the space.", "Our own script averages the atoms' charges, and gives any maximum of the density on a bond between two like atoms of a non-metal or metalloid to those atoms."], "structure": {"cell": {"a": 11.836, "b": 6.79, "c": 5.977}, "sites": [["K", "8g", 0.1516, 0.2879, 0.25], ["Tc", "4c", 0, 0.8345, 0.25], ["N", "4a", 0, 0, 0], ["N", "8g", 0.1201, 0.6886, 0.25]], "relaxed_in": "r²SCAN", "starting_structure": "a calculated one from the Alexandria database"}, "values": {"mean_charges_e": {"K": 0.83, "Tc": 1.97, "N": -1.21}, "charges_of_unlike_sites_e": {"N1": -1.32, "N2": -1.16}, "mean_basin_volumes_Å3": {"K": 21.5, "Tc": 12.9, "N": 21.0}}, "ground_state": {"method": "r²SCAN", "program": "our DFT code", "energy_above_hull_meV_per_atom": 12, "magnetic_order": "none"}, "notes_on_the_results": {"notes": ["The remaining notes are on the crystal's structure and ground state.", "The crystal's relaxation began in space group Cmc2_1 with 12 atoms in the primitive cell, and ended within 0.03 Å of the higher symmetry of space group Cmcm.", "At its size, the gap in r²SCAN is typically 20 to 40% too narrow, by our tests, and can be under half the real one."]}, "run_times": {"this_property": ["Our DFT code, r²SCAN single point with Bader charges (12 atoms, 160 k-points): 29 s on 4 vCPUs (Intel Xeon)."]}}